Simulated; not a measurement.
{"formula": "Zn2SeS", "space_group": "P3m1", "property": "point defect", "of": {"defect": "F on S's site"}, "method": {"name": "r²SCAN supercell at one k-point, searched from several starting structures in PBEsol, corrected for its size, and set against HSE06's band edges", "program": "VASP 6.6.1, with our DFT code for the band edges and the permittivity, and pydefect 0.10.1 for the correction", "known_error": "Twenty donors' levels were 0.15 eV from measured ones on average, but the seven deeper than 0.1 eV were 0.4 off and the worst 1.4; formation energies were 0.5 eV off for Schottky and Frenkel pairs, nearly all in halides, and a like calculation of neutral oxygen vacancies was 0.8 eV off."}, "notes": ["Charges from +1 to −1 were calculated, in a supercell of 48 atoms whose images lie 10.1 Å apart. There, at one mean-value k-point, away from Γ, VASP relaxed ten defect structures with PBEsol, and then, with r²SCAN, the best at each charge that the defect held. A relaxation stops, often at its first step in the second functional, once it is predicted to gain under 4 meV more in the first or 8 meV in the second, and that gain is counted. One that runs out of steps may have up to 50 meV left. The size correction (after Kumagai and Oba) uses a static permittivity of 8.7 to 9.2 by axis.", "The remaining notes are on the crystal's structure and ground state.", "The gap in r²SCAN is typically 20 to 30% too narrow, by our tests."], "caution": "Some of these results are doubtful; see the notes after them.", "structure": {"cell": {"a": 3.903, "c": 6.411}, "sites": [["Zn", "1a", 0, 0, 0], ["Zn", "1b", "1/3", "2/3", 0.4775], ["Se", "1a", 0, 0, 0.6166], ["S", "1b", "1/3", "2/3", 0.1136]], "relaxed_in": "r²SCAN", "starting_structure": "a calculated one from the Open Quantum Materials Database"}, "values": {"host_band_gap_eV": 2.66, "stable_charges": [1, -1], "transition_levels": [{"charges": "+1/-1", "above_valence_band_eV": 1.99, "below_conduction_band_eV": 0.67}], "formation_energy_with_fermi_level_at_valence_band_top_eV": {"+1": -0.19, "-1": 3.78}, "formation_energy_with_fermi_level_in_mid_gap_eV": 1.14, "growth_for_these_energies": {"favours_the_defect": "most", "chemical_potentials_from_elements_at_0_K_eV": {"F": -3.89, "S": -1.96}, "in_equilibrium_with": ["the phases into which the crystal would decompose, in its place", "elemental Zn", "solid ZnSe from the Materials Project", "solid ZnF₂ from the Materials Project"]}}, "ground_state": {"method": "r²SCAN", "program": "our DFT code", "energy_above_hull_meV_per_atom": 16, "magnetic_order": "none"}, "notes_on_the_results": {"notes": ["Aligned by the mean electrostatic potential, HSE06's valence-band top lies 0.36 eV below r²SCAN's, and its conduction-band bottom 0.21 eV above r²SCAN's, whose gap is 2.09 eV with the supercell's settings. Unless it is said below, a deep level stays put while those edges move, so its depth changes by that edge's shift.", "The level (+1/−1) takes more than one electron at once (negative U), and there the charge 0 lies 0.27 eV higher with its electron self-trapped (and its self-interaction taken out).", "At a charge of +1, it has 2 Zn at 2.07 to 2.09 Å, where S had 4 Zn at 2.33 to 2.37 Å (of which 2 Zn are now 2.68 to 3.59 Å away), and lies 0.6 Å off the site. At a charge of −1, it has 2 Zn at 2.01 Å, where S had 4 Zn at 2.33 to 2.37 Å (of which 2 Zn are now 2.65 to 3.05 Å away), and lies 1.2 Å off the site, and 2 Zn atoms have moved 0.6 to 0.7 Å towards the defect's site.", "These energies put the crystal 16 meV per atom above its competing phases of other formulas, which is within the functional's error, so it is taken as level with them, which narrows the chemical potentials' range or fixes them.", "The following capture's numbers are only for information, and aren't settled, since one of its two states is never stable. At a charge of 0 the defect can capture a hole from the valence-band top, which frees 2.26 eV. The atoms then move, by 8.0 amu^½ Å in mass-weighted distance, and give 1.00 eV to phonons, so the emission peaks at 1.26 eV. Of that relaxation, 0.13 eV is the correction for the cell's size, mostly for the ions' polarisation beyond it. The motion and its forces are only those within the cell. By the forces that set off that motion, the phonons' mean energy is 20 meV, and so the Huang–Rhys factor is 49. That makes the band 0.34 eV wide at half its height in the cold, and 0.55 eV at 300 K. The two states' parabolas cross 0.40 eV up, which is the classical barrier to capture without light. Any error in HSE06's gap passes into these energies. This capture is at the level (+1/0), 2.26 eV above the valence-band top and 0.40 eV below the conduction-band bottom. That isn't among the levels above, since the state at a charge of 0 misses being stable by 0.27 eV where it comes nearest. In that state the electron traps itself. 34% of its orbital is on one Zn, with 7% on one Se and 14% in all on two S nearby. The Zn's 2 bonds to S, of 2.29 to 2.32 Å, lengthen by between 0.09 and 0.13 Å, and its bond to Se, of 2.41 Å, lengthens by 0.11 Å. The Zn moves 0.39 Å relative to those neighbours. Farther out, one F at 2.68 Å moves most, by 1.05 Å.", "With the Fermi level at the valence-band top, the formation energy is 2.07 eV at a charge of 0. By these runs that charge is never stable.", "F₂ is taken as no richer than at 1000 K and 1 bar, and all else is at 0 K. With the Fermi level less than 0.19 eV above the valence-band top its energy is below zero, so it would form until it had pushed the Fermi level back.", "Only the nearest neighbours are listed, so longer bonds may be left out. HSE06 often makes so wide a gap too narrow, by a few tenths of an eV or, in the widest, by over 2 eV, so levels may lie further from one edge or both than is given, and one just inside the true gap may be missed. The edges' error also passes into the formation energies of charged states, and of those with a shallow or localised carrier.", "The remaining notes are on the crystal's structure and ground state.", "Another structure of this formula, one from the Materials Project in space group P-4m2, lies 6 meV per atom below the crystal."]}, "run_times": {"this_property": ["Our DFT code, r²SCAN single point (4 atoms, 144 k-points): 4 s on 4 vCPUs (AMD EPYC).", "Our DFT code, HSE06 single point (4 atoms, 144 k-points): 11 s on 16 vCPUs (AMD EPYC).", "Our DFT code, r²SCAN single point with band energies (4 atoms, 288 k-points, bands at 4 k-points): 7 s on 4 vCPUs (AMD EPYC).", "Our DFT code, r²SCAN DFPT Γ-point phonons, permittivity and Born charges with their ground state (4 atoms, 240 k-points, further k-points of its own for the field's response): 36 s on 4 vCPUs (AMD EPYC).", "pydefect, finite-size charge corrections, 13 runs: 2 to 4 s each on 4 vCPUs, summing to 37 s.", "Its runs, timed or not, include those on the perfect crystal, and any on an element, but not those behind its hull of competing phases."]}}